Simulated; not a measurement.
{"series": "Wet etching by NH₂OH, by its O, with 3 further water molecules: Si–NHSiH₃, with NH₂ or OH on the centre", "what_changes": "the number of OH groups on the centre", "about": "These values are gathered from the members' own records, and the series may have further members that aren't given here. A pair of members is compared in the methods that have both. The methods disagree on it if two put it in opposite orders, each by more than any stated margin, and it's otherwise too close to tell if one is within that margin. Signs are counted likewise. A percentage is null where the mean size is within the margin. Agreement between methods doesn't show that they're right.", "quantities": [{"quantity": "the free-energy barrier at 25 °C, in kJ/mol, as the largest rise from the separate reactants, their complex or an intermediate", "methods_and_checks": ["Each cluster is a free molecule, whose name gives the bond that breaks after a dash, or as atoms 1 and 2 of its SMILES, and one step's rate isn't a film's etch rate. The functionals' values are def2-TZVPD single points by PySCF 2.15.1, in SMD water unless another continuum is named, on B3LYP-D4's structures, which a learned potential proposed, and with B3LYP-D4's vibrations. Any CCSD(T) is Psi4 1.11's DLPNO, with MP2's correction to the basis limit and ωB97M-V's solvation. The separate reactants are the cluster alone, and the etchant with its waters, each at 1 mol/L but for water, which is pure. Every method's barrier is along the path whose top is the lowest found by ωB97M-V, though it may start from a minimum beside that path, and every method's highest free energy is on that same path, which needn't be the lowest by the other methods. These calculations missed their check against measurements. ωB97M-V's barriers are 13 kJ/mol (17%) off on average for molecules in water, and order 49 of 53 clearly different pairs rightly, but its differences are about as far off as the measured ones are large. Against films' etch rates it's 27 kJ/mol (30%) off for Si, Ge and their compounds, and 44 (54%) too low for metals' oxides. It orders only 24 of 35 clear pairs of films rightly, and wrongly makes nitride faster than silica in dilute HF, and Ge slower than Si in H₂O₂."], "members": [{"member": "Si(NH₂)₃–NHSiH₃", "note": "Associative.", "ωB97M-V": 71.0, "PBE0-D3(BJ)": 63.6, "r²SCAN-D4": 57.5, "LC-ωPBE-D3(BJ)": 66.6, "ωB97M-V in C-PCM": 88.1}, {"member": "Si(NH₂)₂(OH)–NHSiH₃", "note": "Associative. Its record lists a doubt.", "ωB97M-V": 60.2, "PBE0-D3(BJ)": 57.2, "r²SCAN-D4": 50.8, "LC-ωPBE-D3(BJ)": 59.0, "ωB97M-V in C-PCM": 80.1}, {"member": "Si(OH)₃–NHSiH₃", "note": "Associative.", "ωB97M-V": 80.9, "PBE0-D3(BJ)": 76.3, "r²SCAN-D4": 68.7, "LC-ωPBE-D3(BJ)": 79.0, "ωB97M-V in C-PCM": 89.5}], "agreement": {"margin": 4.0, "all methods": {"on_each_member's_sign": {"agree": 3, "disagree": 0}, "on_each_pair's_order": {"agree": 2, "disagree": 0, "too_close_to_tell": 1}}, "PBE0-D3(BJ) against ωB97M-V": {"on_each_member's_sign": {"agree": 3, "disagree": 0}, "on_each_pair's_order": {"agree": 3, "disagree": 0}, "mean_difference": -5.0, "mean_absolute_difference_as_percent_of_the_mean_size": 7.1, "mean_absolute_difference_in_changes_between_members_as_percent_of_their_mean_size": 21.3}, "r²SCAN-D4 against ωB97M-V": {"on_each_member's_sign": {"agree": 3, "disagree": 0}, "on_each_pair's_order": {"agree": 3, "disagree": 0}, "mean_difference": -11.7, "mean_absolute_difference_as_percent_of_the_mean_size": 16.5, "mean_absolute_difference_in_changes_between_members_as_percent_of_their_mean_size": 19.8}, "LC-ωPBE-D3(BJ) against ωB97M-V": {"on_each_member's_sign": {"agree": 3, "disagree": 0}, "on_each_pair's_order": {"agree": 3, "disagree": 0}, "mean_difference": -2.5, "mean_absolute_difference_as_percent_of_the_mean_size": 3.5, "mean_absolute_difference_in_changes_between_members_as_percent_of_their_mean_size": 15.5}, "ωB97M-V in C-PCM against ωB97M-V": {"on_each_member's_sign": {"agree": 3, "disagree": 0}, "on_each_pair's_order": {"agree": 2, "disagree": 0, "too_close_to_tell": 1}, "mean_difference": 15.2, "mean_absolute_difference_as_percent_of_the_mean_size": 21.5, "mean_absolute_difference_in_changes_between_members_as_percent_of_their_mean_size": 54.6}}}, {"quantity": "the path's highest free energy above the separate reactants at 25 °C, in kJ/mol", "methods_and_checks": ["Each cluster is a free molecule, whose name gives the bond that breaks after a dash, or as atoms 1 and 2 of its SMILES, and one step's rate isn't a film's etch rate. The functionals' values are def2-TZVPD single points by PySCF 2.15.1, in SMD water unless another continuum is named, on B3LYP-D4's structures, which a learned potential proposed, and with B3LYP-D4's vibrations. Any CCSD(T) is Psi4 1.11's DLPNO, with MP2's correction to the basis limit and ωB97M-V's solvation. The separate reactants are the cluster alone, and the etchant with its waters, each at 1 mol/L but for water, which is pure. Every method's barrier is along the path whose top is the lowest found by ωB97M-V, though it may start from a minimum beside that path, and every method's highest free energy is on that same path, which needn't be the lowest by the other methods. These calculations missed their check against measurements. ωB97M-V's barriers are 13 kJ/mol (17%) off on average for molecules in water, and order 49 of 53 clearly different pairs rightly, but its differences are about as far off as the measured ones are large. Against films' etch rates it's 27 kJ/mol (30%) off for Si, Ge and their compounds, and 44 (54%) too low for metals' oxides. It orders only 24 of 35 clear pairs of films rightly, and wrongly makes nitride faster than silica in dilute HF, and Ge slower than Si in H₂O₂."], "members": [{"member": "Si(NH₂)₃–NHSiH₃", "ωB97M-V": 71.0, "PBE0-D3(BJ)": 63.6, "r²SCAN-D4": 57.5, "LC-ωPBE-D3(BJ)": 66.6, "ωB97M-V in C-PCM": 88.1}, {"member": "Si(NH₂)₂(OH)–NHSiH₃", "ωB97M-V": 60.2, "PBE0-D3(BJ)": 55.7, "r²SCAN-D4": 49.1, "LC-ωPBE-D3(BJ)": 55.6, "ωB97M-V in C-PCM": 80.1}, {"member": "Si(OH)₃–NHSiH₃", "ωB97M-V": 80.9, "PBE0-D3(BJ)": 76.3, "r²SCAN-D4": 68.7, "LC-ωPBE-D3(BJ)": 79.0, "ωB97M-V in C-PCM": 89.5}], "agreement": {"margin": 4.0, "all methods": {"on_each_member's_sign": {"agree": 3, "disagree": 0}, "on_each_pair's_order": {"agree": 2, "disagree": 0, "too_close_to_tell": 1}}, "PBE0-D3(BJ) against ωB97M-V": {"on_each_member's_sign": {"agree": 3, "disagree": 0}, "on_each_pair's_order": {"agree": 3, "disagree": 0}, "mean_difference": -5.5, "mean_absolute_difference_as_percent_of_the_mean_size": 7.8, "mean_absolute_difference_in_changes_between_members_as_percent_of_their_mean_size": 14.0}, "r²SCAN-D4 against ωB97M-V": {"on_each_member's_sign": {"agree": 3, "disagree": 0}, "on_each_pair's_order": {"agree": 3, "disagree": 0}, "mean_difference": -12.3, "mean_absolute_difference_as_percent_of_the_mean_size": 17.4, "mean_absolute_difference_in_changes_between_members_as_percent_of_their_mean_size": 11.6}, "LC-ωPBE-D3(BJ) against ωB97M-V": {"on_each_member's_sign": {"agree": 3, "disagree": 0}, "on_each_pair's_order": {"agree": 3, "disagree": 0}, "mean_difference": -3.63, "mean_absolute_difference_as_percent_of_the_mean_size": 5.1, "mean_absolute_difference_in_changes_between_members_as_percent_of_their_mean_size": 13.0}, "ωB97M-V in C-PCM against ωB97M-V": {"on_each_member's_sign": {"agree": 3, "disagree": 0}, "on_each_pair's_order": {"agree": 2, "disagree": 0, "too_close_to_tell": 1}, "mean_difference": 15.2, "mean_absolute_difference_as_percent_of_the_mean_size": 21.5, "mean_absolute_difference_in_changes_between_members_as_percent_of_their_mean_size": 54.6}}}, {"quantity": "the free energy of the whole reaction with the neutral reagent, between separate molecules with no explicit water at 25 °C, in kJ/mol", "methods_and_checks": ["Each cluster is a free molecule, whose name gives the bond that breaks after a dash, or as atoms 1 and 2 of its SMILES, and one step's rate isn't a film's etch rate. The functionals' values are def2-TZVPD single points by PySCF 2.15.1, in SMD water unless another continuum is named, on B3LYP-D4's structures, which a learned potential proposed, and with B3LYP-D4's vibrations. Any CCSD(T) is Psi4 1.11's DLPNO, with MP2's correction to the basis limit and ωB97M-V's solvation. The separate reactants are the cluster alone, and the etchant with its waters, each at 1 mol/L but for water, which is pure.", "Against eight measured equilibria, ωB97M-V's net reactions are 28 kJ/mol (109%) too favourable for the four in which HF replaces a borate's OH, and 6 (47%) off on average for the rest."], "members": [{"member": "Si(NH₂)₃–NHSiH₃", "ωB97M-V": -27.7, "PBE0-D3(BJ)": -22.9, "r²SCAN-D4": -29.2, "LC-ωPBE-D3(BJ)": -22.6, "CCSD(T)": -26.0, "ωB97M-V in C-PCM": -28.1}, {"member": "Si(NH₂)₂(OH)–NHSiH₃", "ωB97M-V": -26.4, "PBE0-D3(BJ)": -22.4, "r²SCAN-D4": -29.0, "LC-ωPBE-D3(BJ)": -21.7, "CCSD(T)": -25.5, "ωB97M-V in C-PCM": -26.3}, {"member": "Si(OH)₃–NHSiH₃", "ωB97M-V": -23.4, "PBE0-D3(BJ)": -19.6, "r²SCAN-D4": -26.5, "LC-ωPBE-D3(BJ)": -17.9, "CCSD(T)": -23.5, "ωB97M-V in C-PCM": -24.6}], "agreement": {"margin": 4.0, "all methods": {"on_each_member's_sign": {"agree": 3, "disagree": 0}, "on_each_pair's_order": {"agree": 0, "disagree": 0, "too_close_to_tell": 3}}, "PBE0-D3(BJ) against ωB97M-V": {"on_each_member's_sign": {"agree": 3, "disagree": 0}, "on_each_pair's_order": {"agree": 0, "disagree": 0, "too_close_to_tell": 3}, "mean_difference": 4.2, "mean_absolute_difference_as_percent_of_the_mean_size": 16.3, "mean_absolute_difference_in_changes_between_members_as_percent_of_their_mean_size": null}, "r²SCAN-D4 against ωB97M-V": {"on_each_member's_sign": {"agree": 3, "disagree": 0}, "on_each_pair's_order": {"agree": 0, "disagree": 0, "too_close_to_tell": 3}, "mean_difference": -2.4, "mean_absolute_difference_as_percent_of_the_mean_size": 9.3, "mean_absolute_difference_in_changes_between_members_as_percent_of_their_mean_size": null}, "LC-ωPBE-D3(BJ) against ωB97M-V": {"on_each_member's_sign": {"agree": 3, "disagree": 0}, "on_each_pair's_order": {"agree": 1, "disagree": 0, "too_close_to_tell": 2}, "mean_difference": 5.1, "mean_absolute_difference_as_percent_of_the_mean_size": 19.7, "mean_absolute_difference_in_changes_between_members_as_percent_of_their_mean_size": null}, "CCSD(T) against ωB97M-V": {"on_each_member's_sign": {"agree": 3, "disagree": 0}, "on_each_pair's_order": {"agree": 0, "disagree": 0, "too_close_to_tell": 3}, "mean_difference": 0.833, "mean_absolute_difference_as_percent_of_the_mean_size": 3.5, "mean_absolute_difference_in_changes_between_members_as_percent_of_their_mean_size": null}, "ωB97M-V in C-PCM against ωB97M-V": {"on_each_member's_sign": {"agree": 3, "disagree": 0}, "on_each_pair's_order": {"agree": 0, "disagree": 0, "too_close_to_tell": 3}, "mean_difference": -0.5, "mean_absolute_difference_as_percent_of_the_mean_size": 2.2, "mean_absolute_difference_in_changes_between_members_as_percent_of_their_mean_size": null}}}]}